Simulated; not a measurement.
{"formula": "K5CmMo4O16", "space_group": "P2/m", "property": "band gap", "method": {"name": "HSE06, without phonons or spin–orbit coupling, but for the values that name the coupling", "program": "dft", "known_error": "We have no test on such magnets, and in our tests on four magnetic dioxides of actinides HSE06 missed the measured gap by 0.3 eV on average."}, "notes": ["The least direct gap is taken within one spin.", "That is with the moments along c, and is only an estimate, since a magnet's band edges may be other states in the two methods.", "Coordinates of k are in the reciprocal axes of the conventional cell.", "The remaining notes are on the crystal's structure and ground state.", "Nearly all the compounds of Cm from which the hull is built are copies of like elements' compounds, so a missing competing phase is likelier than usual.", "r²SCAN can choose the wrong magnetic order, or give one to a crystal that really has none."], "caution": "The crystal's structure or ground state is in some doubt; see the notes after the results.", "values": {"band_gap_eV": 5.01, "gap_type": "indirect", "valence_top_at": "zone-boundary point k = (0.5, 0.5, −0.5)", "conduction_bottom_at": "Γ", "least_direct_gap_eV": 5.07, "least_direct_gap_at": "Γ", "band_gap_with_spin_orbit_eV": 4.48}, "structure": {"cell": {"a": 7.794, "b": 6.08, "c": 9.595, "beta": 106.03}, "sites": [["K", "1a", 0, 0, 0], ["K", "2m", 0.4197, 0, 0.8134], ["K", "2n", 0.1525, 0.5, 0.7107], ["Cm", "1h", 0.5, 0.5, 0.5], ["Mo", "2m", 0.1886, 0, 0.4073], ["Mo", "2n", 0.2844, 0.5, 0.0937], ["O", "2m", 0.0451, 0, 0.6592], ["O", "2m", 0.2748, 0, 0.2594], ["O", "2n", 0.0961, 0.5, 0.159], ["O", "2n", 0.4792, 0.5, 0.251], ["O", "4o", 0.2758, 0.2444, 0.5086], ["O", "4o", 0.2868, 0.2674, 0.9854]], "relaxed_in": "r²SCAN", "starting_structure": "a guess, made by putting other elements into another crystal's structure, with its cell estimated from like compounds, by learned potentials and a fit to DFT's volumes"}, "ground_state": {"method": "r²SCAN", "program": "dft", "energy_above_hull_meV_per_atom": 4, "band_gap_eV": 3.6, "band_gap_with_spin_orbit_eV": 3.07, "magnetic_order": "ferromagnetic", "kind_of_order_is_decided_in_this_method": false}, "notes_on_the_results": {"notes": ["Both edges belong to the majority spin.", "The gap with spin–orbit coupling is HSE06's, less the 0.53 eV that the coupling takes from the gap in r²SCAN on this structure.", "The remaining notes are on the crystal's structure and ground state.", "The magnetic order is undecided, since the lowest states are too close to rank with confidence.", "The gap depends on the order: in r²SCAN and on the same k-points, another state, with opposed spins and no net moment, has a gap that is 0.07 eV wider."]}, "run_times": {"this_property": ["HSE06 single point with band energies (26 atoms, 12 k-points, bands at 6 k-points, spin-polarised): 4.3 min on 16 vCPUs (Intel Xeon)."]}}